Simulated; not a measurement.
{"formula": "K2USnTe4", "space_group": "P2/m", "property": "electric field gradients and quadrupole couplings", "method": {"name": "r²SCAN+rVV10", "program": "dft", "known_error": "In our tests on 74 crystals, none a known magnet or with a U, 83 quadrupole couplings lay typically 10% from the measured ones, but small ones can be far off, and in four salts with nearly degenerate d orbitals Fe's Mössbauer splittings were mostly 1.6 to 3 times too large."}, "notes": ["The gradients are for atoms at rest. Vzz is the tensor's principal value of largest size. A coupling is the size of eQVzz/h, for the isotope's tabulated quadrupole moment Q (Stone, IAEA, INDC(NDS)-0833, 2021). A site's number counts its element's sites in the structure's order.", "Spin–orbit coupling is left out, which can move the gradients at and beside U, Sn and Te. In our tests it moved some heavy elements' by next to nothing, and Bi's in Bi₂Se₃ by over half.", "The gradients are those of the magnetic state, whose order, uneven filling of the orbitals or slight distortion can give a site a gradient or an asymmetry that the structure's symmetry forbids. Where it makes a site's atoms differ, the largest is given. An NQR line leaves out the hyperfine field of that order, which would split it.", "The remaining notes are on the crystal's structure and ground state.", "A partly filled 5f shell has several states in r²SCAN, and a calculation can end in one that is up to 0.1 eV per atom above the lowest, with another gap and another ranking of the magnetic orders.", "The ground state's moments on uranium are the spins alone, without the orbital moments that spin–orbit coupling brings. The real moments on uranium, and their order, may be quite different, or they may vanish.", "With moments on an open 5f shell, the gap in r²SCAN+rVV10 was typically one to two thirds of HSE06's in our tests, both without spin–orbit coupling, which may narrow them.", "With spin–orbit coupling a gap in r²SCAN+rVV10 is usually too narrow, so it needn't be nearer the real one than the gap without.", "r²SCAN+rVV10 can choose the wrong magnetic order, or give one to a crystal that really has none."], "values": {"sites": {"K1": {"Vzz_1e21_V_per_m2": -0.92, "asymmetry": 0.22, "Vzz_axis": "at 48° to its shortest bond (to Te)", "isotope": "39K", "quadrupole_coupling_size_MHz": 1.34, "highest_NQR_line_MHz": 0.676}, "K2": {"Vzz_1e21_V_per_m2": -0.69, "asymmetry": 0.27, "Vzz_axis": "at 44° to its shortest bond (to Te)", "isotope": "39K", "quadrupole_coupling_size_MHz": 1.0, "highest_NQR_line_MHz": 0.507}, "U": {"Vzz_1e21_V_per_m2": null}, "Sn": {"Vzz_1e21_V_per_m2": 2.43, "asymmetry": 0.48}, "Te1": {"Vzz_1e21_V_per_m2": 11.7, "asymmetry": 0.08}, "Te2": {"Vzz_1e21_V_per_m2": -12.1, "asymmetry": 0.16}}}, "structure": {"cell": {"a": 7.977, "b": 4.559, "c": 8.359, "beta": 107.72}, "sites": [["K", "1a", 0, 0, 0], ["K", "1e", 0.5, 0.5, 0], ["U", "1f", 0, 0.5, 0.5], ["Sn", "1g", 0.5, 0, 0.5], ["Te", "2m", 0.2304, 0, 0.7107], ["Te", "2n", 0.2497, 0.5, 0.2899]], "relaxed_in": "r²SCAN+rVV10", "starting_structure": "a calculated one from the Alexandria database"}, "ground_state": {"method": "r²SCAN+rVV10", "program": "dft", "energy_above_hull_meV_per_atom": 1, "magnetic_order": "antiferromagnetic"}, "notes_on_the_results": {"notes": ["In 10²¹ V/m², Vzz comes out as −11.7 (asymmetry 0.65) at U. That isn't given as a value, since the f shell may be partly filled, and this calculation can't be relied on for which of its orbitals are filled."]}, "run_times": {"this_property": ["r²SCAN+rVV10 single point with electric field gradients (16 atoms, 64 k-points, spin-polarised): 4.5 min on 16 vCPUs (Intel Xeon)."]}}